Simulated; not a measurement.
{"formula": "Ba5As3", "space_group": "P6_3/mcm", "property": "vacancy", "of": {"defect": "Ba vacancy", "charge": 0}, "method": {"name": "r²SCAN+rVV10 supercell, relaxed in a fixed cell", "program": "dft", "known_error": "In 25 pure metals the vacancy's energy was 0.3 eV from the measured one on average and up to 1.1 eV off, and five vacancies other than O's in compounds with a gap were 0.2 to 1.1 eV too low; no alloy or metallic compound was checked, and of magnetic compounds only two oxides, whose O vacancies were 0.3 and 0.9 eV too high."}, "notes": ["Only the neutral defect was calculated, though in a crystal with a gap a charged one may cost less.", "An element's sites are numbered in the order in which the structure lists them.", "The remaining notes are on the crystal's structure and ground state.", "r²SCAN+rVV10 can choose the wrong magnetic order, or give one to a crystal that really has none."], "caution": "The crystal's structure or ground state is in some doubt; see the notes after the results.", "values": {"formation_energy_with_its_atom_put_in_its_element_eV": null, "element_as": null, "change_of_net_moment_muB": null}, "structure": {"cell": {"a": 9.472, "c": 7.598}, "sites": [["Ba", "4d", "1/3", "2/3", 0], ["Ba", "6g", 0.2574, 0, 0.25], ["As", "6g", 0.6079, 0, 0.25]], "relaxed_in": "r²SCAN+rVV10", "starting_structure": "a calculated one from the Materials Project"}, "ground_state": {"method": "r²SCAN+rVV10", "program": "dft", "energy_above_hull_meV_per_atom": 0, "magnetic_order": "ferromagnetic", "kind_of_order_is_decided_in_this_method": false}, "notes_on_the_results": {"notes": ["Its energy isn't settled. Of the 46 atoms over 6.3 Å away, it moves 6 by more than the 0.5 Å that is allowed. The largest such move is Ba's 0.66 Å, so the supercell may be too small for it, or the crystal unstable. The crystal itself has a lower form, into which the defect lets it relax. With the atom put back, the supercell of 64 atoms relaxes to 4 meV per atom under the crystal, or 0.25 eV in all. There Ba has moved furthest, by 0.45 Å, and to within 0.1 Å the space group is C2/m. In a supercell of 64 atoms that repeats every 12.1 Å, the calculation gave 1.49 eV for the vacancy on Ba1, against bcc Ba (space group Im-3m). The vacancy is set against the supercell relaxed without it, which lies 0.25 eV under the undistorted crystal. The cell's net moment changed by −2.07 μB. A lone vacancy's energy in this crystal may be very different, so nothing here counts as a value. A learned potential (PET-OMat) gave DFT its first guess. Two further starting structures for DFT had a new bond between two of the vacancy's anions. One of those gave the lowest form, though those anions moved apart again. Its lead over the other forms may include the crystal's own gain.", "The remaining notes are on the crystal's structure and ground state.", "The magnetic order is undecided, since a rougher run with opposed spins, which are slight within the atomic spheres, ended near or below parallel spins and wasn't followed up.", "In r²SCAN+rVV10, a gap as narrow as this crystal's is often half the real one, or less."]}, "run_times": {"this_property": ["The learned potential PET-OMat, relaxations of a supercell with a vacancy (63 atoms, 2 defect positions): 96 s on 16 vCPUs (AMD EPYC).", "r²SCAN+rVV10 relaxation in a fixed cell, 7 runs (9 k-points, spin-polarised): from 3.7 min (64 atoms, 6 steps) to 15 min (63 atoms, 17 steps) on 16 vCPUs (Intel Xeon), summing to 64 min.", "r²SCAN+rVV10 single point, 19 runs (spin-polarised): from 53 s (63 atoms, 9 k-points) to 7.6 min (63 atoms, 18 k-points) on 16 vCPUs, summing to 53 min.", "r²SCAN+rVV10 single point (16 atoms, 36 k-points, spin-polarised): 72 s on 4 vCPUs (Intel Xeon).", "Together these used 32 vCPU-hours.", "Its runs, timed or not, include those on the perfect crystal, but not any shared ones behind its element's energy."]}}